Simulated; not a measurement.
{"title": "Later ligand exchange, on α-cristobalite SiO₂(101) with 4.9 single silanols per nm²: first AlMe₃ monomer binds at O–H and loses Me as CH₄; and in this step the grafted group loses Me as CH₄ to another O–H", "sort": "later ligand exchange", "process": "Steps of this sort occur in a precursor's half-cycle of atomic layer deposition. These molecules and this surface are one of many combinations that were calculated for comparison, and need not be a working process.", "equation": "O–H* + O–AlMe₂* → (O)₂AlMe* + CH₄", "notation": "A star marks what is bound to the surface. The atoms before a grafted atom count the surface's hydrogens that its ligands have taken, and it may be bonded to more. Me is methyl.", "surface": "α-cristobalite SiO₂(101) with 4.9 single silanols per nm², carrying the product of O–H* + AlMe₃ → O–AlMe₂* + CH₄. Its Al atom is bonded to one O and one OH of the face's own", "molecules": ["AlMe₃, trimethylaluminium (TMA)", "CH₄, methane"], "series": [{"series": "on several surfaces: first AlMe₃ monomer binds at X–H and loses Me as CH₄; and in this step the grafted group loses Me as CH₄ to another X–H", "what_changes": "the surface", "here": "α-cristobalite SiO₂(101) with 4.9 single silanols per nm²"}, {"series": "on α-cristobalite SiO₂(101) with 4.9 single silanols per nm²: first MMe₃ binds at O–H and loses Me as CH₄; and in this step the grafted group loses Me as CH₄ to another O–H", "what_changes": "the central atom M", "here": "Al"}, {"series": "on α-cristobalite SiO₂(101) with 4.9 single silanols per nm²: first AlL₃ binds at O–H and loses L as HL; and in this step the grafted group loses L as HL to another O–H", "what_changes": "the ligand L", "here": "Me"}, {"series": "on α-cristobalite SiO₂(101) with 4.9 single silanols per nm²: first a precursor of Al binds at O–H and loses Me as CH₄; and in this step the grafted group loses Me as CH₄ to another O–H", "what_changes": "the rest of the precursor", "here": "AlMe₃ monomer"}, {"series": "on α-cristobalite SiO₂(101) with 4.9 single silanols per nm²: AlMe₃ monomer loses one Me after another, the first as it arrives from the gas", "what_changes": "the number of ligands already lost", "here": 1}], "method": {"slab": "The slab was cut from the bulk crystal, with two sheets of tetrahedra. Its lowest layers are held at the bulk's places, and their cut bonds are capped with H. Its top was annealed with the learned potential PET-MAD-S 1.6, and r²SCAN+rVV10 then chose among several forms. The cell has r²SCAN+rVV10's own lattice constants. For this record DFT relaxed all but the 40 held atoms of the slab's 120 (AlSi₃₂C₂H₂₁O₆₄), in a periodic cell of 12.86 by 12.86 Å at 99° (1.63 nm²) that is 25 Å high. Any DFT that went into making the slab beforehand, as for its lattice constants, was done in our DFT code, another plane-wave PAW code.", "dft": "Plane-wave PAW DFT in VASP 6.6.1, with a cutoff of 500 eV, the Γ point alone, Gaussian smearing of 0.01 eV and a dipole correction. Each gas is one molecule in a box, at the same cutoff. The PAW datasets are VASP's Al, C_GW_new, H_GW, O_GW_new and Si, whose projectors are applied in real space on slabs. Structures were converged on r²SCAN+rVV10's own forces, to 0.03 eV/Å unless a doubt says otherwise, by our optimiser, in which a learned potential only chooses the next point. Each energy is then a single point from a fresh start, with its total moment held at a whole number. Where a closed shell on a slab had orbitals that polarise easily, or a narrow gap, a start with opposed moments was tried too, and a triplet if that won, if the gap was narrow or, in r²SCAN+rVV10, if one atom had filled and empty levels close together. A molecule with a small gap was tried at other total moments. Other methods began from r²SCAN+rVV10's moments, and on a slab kept an open shell's total. The lowest state is given, and that search can miss a lower one. The values in HSE06-D3(BJ), rev-vdW-DF2 and RPBE are such single points on r²SCAN+rVV10's structures, and not those methods' own minima or saddles. RPBE has no dispersion term, so can put a state that dispersion binds, as it does a large adsorbed molecule, far too high. Short launches in RPBE start each run, seed its spins, and print the charges of r²SCAN+rVV10's orbitals, which they then hold still. Their energies and forces, of which VASP can warn, aren't used.", "search": "Paths were searched with the potential PET-MAD (PET-MAD-S 1.6, learned from r²SCAN without spin), with D3(BJ) added. From 8 choices of reacting atoms it relaxed 201 poses with the bonds half made, tried to climb from 32 of them to saddles, and drove the bonds from 20 other starts, and found 51 paths, repeats included. The choices were of these sorts: at an OH bonded to one Al and one Si, with that group's own hydrogen; at an OH bonded to one Si, with that group's own hydrogen; at an OH bonded to one Al and one Si, with the proton of a neighbour, an OH bonded to one Si. A second learned potential made 158 further searches for saddles. 9 of the lowest paths were then tried in DFT. The record gives one that runs downhill from the gas if there is one, and otherwise the lowest, preferring those without side reactions. Each saddle has a negative curvature in DFT, and was followed down on both sides. A lower path, or another reaction altogether, may exist.", "clusters": "A value “on a cluster” is the slab's in HSE06-D3(BJ), plus the named method's less HSE06-D3(BJ)'s on C2H15AlO3Si2, which is cut from each structure around the reacting atoms, with H on its 7 cut bonds. A gas is its own cluster. Those runs are PySCF's, all-electron and scalar-relativistic (X2C), with density fitting and no counterpoise correction. The functionals are in x2c-TZVPPall with added diffuse functions, and the VV10 and rVV10 terms are evaluated on densities that were converged without them. CCSD(T) is on restricted Hartree–Fock orbitals in x2c-TZVPPall, with a frozen core, and without the empty natural orbitals that MP2 and HSE06 hardly fill. MP2 adds those orbitals and the step to x2c-QZVPPall with diffuse functions, without extrapolating. Whatever the cluster leaves out, such as most of a molecule's binding by dispersion, stays the hybrid's. As a test of the cut, the change from r²SCAN+rVV10 to HSE06-D3(BJ) in the barrier differs by 0.01 eV between cluster and slab, or 1% of that value. In six other cases, ωB97M-V's values on a cluster lay a mean 0.07 eV (6%) from its values on the whole slab in our DFT code, mostly binding more, and 0.19 eV (25%) for one adsorption.", "zero_point_terms": "They are harmonic, from the vibrations of 15 atoms at and around the reacting bonds, with all the others held. Each is for r²SCAN+rVV10's own states, and needn't suit a method whose value is between others. DFT's are from central differences of 0.03 Å, which soften the turning of an X–H, so that a free H₂'s or HF's reads up to about 200i cm⁻¹. "}, "known_errors": ["This sort of step missed our check against measurements. Against 4 measured apparent activation energies, of silanes with silica's OH and of water with Al–CH₃, with zero-point terms added, r²SCAN+rVV10 was off by 0.27 eV on average (31% of their mean size), and too low in 2. On the same structures the error was 0.26 eV (30%) in HSE06-D3(BJ), 0.28 eV (33%) in rev-vdW-DF2, 0.48 eV (56%) in RPBE. Of 5 differences over 0.3 eV between those cases, r²SCAN+rVV10 had the right sign in 3, and was off by 0.45 eV (55%) on average. One reference was measured in supercritical CO₂, and one is our slope through two measured rates. No barrier of a metal precursor, or on a nitride, was checked. As a rough test of energies, one molecule's ligand exchanges in r²SCAN+rVV10 released this share of a whole cycle's measured heat, which includes the film's condensation: 72% for Al₂O₃. These checks, and any counts of repeated searches, are from calculations in our DFT code, another code. On our DFT code's structures for 81 cases, VASP's barriers and energies differed from that code's by a mean 0.016 eV in r²SCAN+rVV10 (1.4% of their mean size), by 0.009 eV or less in HSE06-D3(BJ) and RPBE (under 1%), and by 0.031 eV in rev-vdW-DF2 (3%). In the 38 quickest of 64 cases that were repeated whole, r²SCAN+rVV10's values differed by a median 0.013 eV (1%). But three of those searches ended with another path or site, and had values up to fourfold, or 1.5 eV, apart.", "In 97 random steps of this kind, searched with one potential, a second search with twice the tries found a path more than 0.1 eV lower, or one with no barrier, in 16, where barriers averaged 0.9 eV. Three slower ones hadn't ended, and neither search can find a mechanism that wasn't among its routes.", "In our DFT code, a finer k-mesh moved barriers and reaction energies by under 0.01 eV on average (under 1%), and by 0.17 eV at most.", "Energies are electronic ones, extrapolated to no smearing, with no zero-point, thermal or entropy terms and no spin–orbit coupling. They hold for this slab and coverage, and the slab's size wasn't varied for this case."], "reacting_bonds": {"site_and_mechanism": "at an OH bonded to one Si, with that group's own hydrogen", "bonds_to_form": ["H109–C113", "Al112–O106"], "bonds_to_break": ["O106–H109", "Al112–C113"]}, "outcome": "One saddle was found on the path.", "values": [{"quantity": "barrier", "definition": "The energy of the saddle less that of the surface before the step. The path itself starts 0.18 eV above the latter, and no barrier between those two was calculated.", "eV": {"r²SCAN+rVV10": 0.58, "CCSD(T) on a cluster": 0.75, "HSE06-D3(BJ)": 0.61, "rev-vdW-DF2": 0.56, "RPBE": 0.56, "ωB97M-V on a cluster": 0.72}, "agreement": "The slab's 3 methods with dispersion span 0.05 eV, or 9% of r²SCAN+rVV10's value.", "zero_point_term_to_add_eV": {"r²SCAN+rVV10": -0.12}}, {"quantity": "reverse barrier", "definition": "The energy of the saddle less that of the path's end.", "eV": {"r²SCAN+rVV10": 1.48, "CCSD(T) on a cluster": 1.66, "HSE06-D3(BJ)": 1.47, "rev-vdW-DF2": 1.44, "RPBE": 1.52, "ωB97M-V on a cluster": 1.62}, "agreement": "The slab's 3 methods with dispersion span 0.04 eV, or 3% of r²SCAN+rVV10's value.", "zero_point_term_to_add_eV": {"r²SCAN+rVV10": -0.11}}, {"quantity": "reaction energy", "definition": "The energy of the products apart less that of the surface before the step. It's negative where the step releases energy. The surface after was relaxed from this path's end, and may not be in its lowest form.", "eV": {"r²SCAN+rVV10": -0.67, "CCSD(T) on a cluster": -0.73, "HSE06-D3(BJ)": -0.64, "rev-vdW-DF2": -0.73, "RPBE": -1.13, "ωB97M-V on a cluster": -0.68}, "agreement": "The slab's 3 methods with dispersion agree on the sign, and span 0.09 eV, or 13% of r²SCAN+rVV10's value. RPBE, without dispersion, has the same sign as r²SCAN+rVV10.", "zero_point_term_to_add_eV": {"r²SCAN+rVV10": -0.05}}, {"quantity": "reaction energy to the lowest product found", "definition": "The same equation's energy, to the lowest product of a separate search over sites and conformers, which a learned potential proposed and DFT relaxed. No path to that product was calculated. This case's series take this value. Its route or site, before it relaxed: at an OH bonded to one Si, with that group's own hydrogen. In it O106 is bonded to Si82 and Al112; Al112 is bonded to O98, O106, C113 and O78. It's the lower of the two in r²SCAN+rVV10, but in RPBE the product of the plain reaction energy lies lower.", "eV": {"r²SCAN+rVV10": -0.82, "HSE06-D3(BJ)": -0.76, "rev-vdW-DF2": -0.87, "RPBE": -1.09}, "agreement": "The slab's 3 methods with dispersion agree on the sign, and span 0.11 eV, or 13% of r²SCAN+rVV10's value. RPBE, without dispersion, has the same sign as r²SCAN+rVV10."}, {"quantity": "reaction energy before anything leaves", "definition": "The energy of the path's end less that of the surface before the step.", "eV": {"r²SCAN+rVV10": -0.9, "CCSD(T) on a cluster": -0.91, "HSE06-D3(BJ)": -0.86, "rev-vdW-DF2": -0.88, "RPBE": -0.96, "ωB97M-V on a cluster": -0.9}, "agreement": "The slab's 3 methods with dispersion agree on the sign, and span 0.04 eV, or 4% of r²SCAN+rVV10's value. RPBE, without dispersion, has the same sign as r²SCAN+rVV10.", "zero_point_term_to_add_eV": {"r²SCAN+rVV10": 0.0}}, {"quantity": "desorption energy of what leaves", "definition": "The energy of the products apart less that of the path's end. It includes the surface's relaxation afterwards, and no barrier to it was searched for.", "eV": {"r²SCAN+rVV10": 0.23, "CCSD(T) on a cluster": 0.18, "HSE06-D3(BJ)": 0.21, "rev-vdW-DF2": 0.16, "RPBE": -0.16, "ωB97M-V on a cluster": 0.21}, "agreement": "The slab's 3 methods with dispersion agree on the sign, and span 0.07 eV, or 30% of r²SCAN+rVV10's value. RPBE, without dispersion, has the opposite sign to r²SCAN+rVV10.", "zero_point_term_to_add_eV": {"r²SCAN+rVV10": -0.05}}], "rate_constants": {"about": "log₁₀ of rates in s⁻¹ over one saddle at one site, by harmonic transition-state theory. Each takes its method's energies, and r²SCAN+rVV10's quantum vibrations of the atoms that the zero-point terms cover, with those under 50 cm⁻¹ raised to that. The spread is that of the methods with dispersion. It isn't the whole error, since tunnelling, other paths, anharmonic motion and the other atoms' entropy are left out. None is given where a barrier is too low for the theory, or from a molecule that the method binds by under 3kT. They haven't been checked against measurements, and aren't rates of growth or etching.", "tables": [{"of": "From the surface before the step over the saddle.", "rates": [{"celsius": 100, "log10_per_second": {"r²SCAN+rVV10": 7.0, "CCSD(T) on a cluster": 4.7, "HSE06-D3(BJ)": 6.5, "rev-vdW-DF2": 7.3, "RPBE": 7.2, "ωB97M-V on a cluster": 5.1}, "spread_in_decades": 2.6}, {"celsius": 200, "log10_per_second": {"r²SCAN+rVV10": 8.4, "CCSD(T) on a cluster": 6.5, "HSE06-D3(BJ)": 8.0, "rev-vdW-DF2": 8.6, "RPBE": 8.6, "ωB97M-V on a cluster": 6.9}, "spread_in_decades": 2.1}, {"celsius": 300, "log10_per_second": {"r²SCAN+rVV10": 9.3, "CCSD(T) on a cluster": 7.7, "HSE06-D3(BJ)": 9.0, "rev-vdW-DF2": 9.5, "RPBE": 9.4, "ωB97M-V on a cluster": 8.0}, "spread_in_decades": 1.8}, {"celsius": 400, "log10_per_second": {"r²SCAN+rVV10": 9.9, "CCSD(T) on a cluster": 8.6, "HSE06-D3(BJ)": 9.7, "rev-vdW-DF2": 10.1, "RPBE": 10.0, "ωB97M-V on a cluster": 8.8}, "spread_in_decades": 1.5}]}, {"of": "Backwards from the path's end over the saddle. The molecule can desorb instead, so this doesn't rank gases by how readily they react.", "rates": [{"celsius": 100, "log10_per_second": {"r²SCAN+rVV10": -6.8, "CCSD(T) on a cluster": -9.3, "HSE06-D3(BJ)": -6.7, "rev-vdW-DF2": -6.3, "RPBE": null, "ωB97M-V on a cluster": -8.6}, "spread_in_decades": 3.0}, {"celsius": 200, "log10_per_second": {"r²SCAN+rVV10": -2.9, "CCSD(T) on a cluster": -4.9, "HSE06-D3(BJ)": -2.8, "rev-vdW-DF2": null, "RPBE": null, "ωB97M-V on a cluster": -4.4}}, {"celsius": 300, "log10_per_second": {"r²SCAN+rVV10": -0.4, "CCSD(T) on a cluster": null, "HSE06-D3(BJ)": -0.4, "rev-vdW-DF2": null, "RPBE": null, "ωB97M-V on a cluster": -1.6}}, {"celsius": 400, "log10_per_second": {"r²SCAN+rVV10": 1.3, "CCSD(T) on a cluster": null, "HSE06-D3(BJ)": null, "rev-vdW-DF2": null, "RPBE": null, "ωB97M-V on a cluster": null}}]}]}, "notes": ["HSE06-D3(BJ)'s exact exchange is on VASP's coarser grid (PRECFOCK = Fast). "], "states": {"about": "All of these are r²SCAN+rVV10's, unless a key names another method. An atom's number is its place in the cell, and a bonded neighbour is any atom within about 1.3 times the sum of the covalent radii, which at a saddle can be a mere contact. Energies count from the surface before the step, with any arriving gas far away. An imaginary wavenumber is from DFT's curvature along a direction that the optimiser's model gave, so its size is roughly a lower limit. Stiff vibrations are the harmonic ones above 1300 cm⁻¹, of the atoms around the reacting bonds alone. A slab's gap and edges are those of the whole thin slab at its k-points, surface states and underside included, so they aren't the material's own. Where a molecule has no bound empty level, its LUMO is a state of its box. The dipole is the whole cell's, and is positive where its positive end is on top. Bader's charges are from VASP's smooth valence density, in basins that critic2 found, and in tests lay up to 0.23 e from those of our DFT code (about 6% of Si's, and 10% of H's). ", "in_order": [{"state": "the surface before the step", "is": "a minimum", "energy_eV": 0.0, "lengths_Å": {"H109–C113": 2.29, "Al112–O106": 4.08, "O106–H109": 0.97, "Al112–C113": 1.96}, "bonded_neighbours_Å": {"O106": "H109 0.97, Si82 1.62", "H109": "O106 0.97", "Al112": "O98 1.75, O105 1.99, C113 1.96, C117 1.96", "C113": "H114 1.10, H115 1.10, H116 1.10, Al112 1.96"}, "bader_charges_e": {"O106": -1.46, "H109": 0.65, "Al112": 2.37, "C113": -0.65}, "gap_eV": {"r²SCAN+rVV10": 5.11, "HSE06-D3(BJ)": 5.93}, "band_edges_from_the_vacuum_eV": {"r²SCAN+rVV10": {"highest_filled": -6.67, "lowest_empty": -1.56}, "HSE06-D3(BJ)": {"highest_filled": -7.3, "lowest_empty": -1.37}}, "dipole_e_Å": -0.08}, {"state": "the path's start", "is": "a minimum", "energy_eV": 0.18, "lengths_Å": {"H109–C113": 2.55, "Al112–O106": 2.05, "O106–H109": 0.97, "Al112–C113": 1.96}, "other_bonds_since_the_reactants": "O105–Al112 parted"}, {"state": "the saddle", "is": "a saddle", "energy_eV": 0.58, "lengths_Å": {"H109–C113": 1.54, "Al112–O106": 1.9, "O106–H109": 1.15, "Al112–C113": 2.06}, "angles_deg": {"O106–H109–C113": 150, "Al112–C113–H109": 59, "H109–O106–Al112": 69, "C113–Al112–O106": 82}, "imaginary_wavenumber_per_cm": 1015, "bonded_neighbours_Å": {"O106": "H109 1.15, Si82 1.64, Al112 1.90", "H109": "O106 1.15, Al112 1.83", "Al112": "O98 1.72, O106 1.90, H109 1.83, C117 1.95, C113 2.06", "C113": "H114 1.09, H116 1.10, H115 1.10, Al112 2.06"}, "bader_charges_e": {"O106": -1.54, "H109": 0.53, "Al112": 2.4, "C113": -0.74}, "gap_eV": {"r²SCAN+rVV10": 5.59, "HSE06-D3(BJ)": 6.38}, "dipole_e_Å": 0.15, "other_bonds_since_the_reactants": "O105–Al112 parted"}, {"state": "the path's end", "is": "a minimum", "energy_eV": -0.9, "lengths_Å": {"H109–C113": 1.1, "Al112–O106": 1.72, "O106–H109": 2.37, "Al112–C113": 2.65}, "bonded_neighbours_Å": {"O106": "Si82 1.60, Al112 1.72", "H109": "C113 1.10", "Al112": "O98 1.71, O106 1.72, C117 1.94", "C113": "H114 1.09, H115 1.09, H116 1.09, H109 1.10"}, "bader_charges_e": {"O106": -1.63, "H109": 0.01, "Al112": 2.4, "C113": -0.2}, "gap_eV": {"r²SCAN+rVV10": 6.3, "HSE06-D3(BJ)": 7.13}, "dipole_e_Å": 0.37, "other_bonds_since_the_reactants": "O105–Al112 parted"}, {"state": "the surface after the step", "is": "a minimum", "lengths_Å": {"Al112–O106": 1.71}, "stiff_vibrations_per_cm": [1441, 1442, 3012, 3085, 3108, 3776], "bonded_neighbours_Å": {"O106": "Si82 1.60, Al112 1.71", "Al112": "O98 1.71, O106 1.71, C117 1.93"}, "bader_charges_e": {"O106": -1.63, "Al112": 2.39}, "gap_eV": {"r²SCAN+rVV10": 6.35, "HSE06-D3(BJ)": 7.2}, "band_edges_from_the_vacuum_eV": {"r²SCAN+rVV10": {"highest_filled": -7.84, "lowest_empty": -1.48}, "HSE06-D3(BJ)": {"highest_filled": -8.55, "lowest_empty": -1.35}}, "dipole_e_Å": 0.16, "other_bonds_since_the_reactants": "O105–Al112 parted"}, {"state": "the leaving gas", "is": "a molecule of CH₄", "lengths_Å": {"H109–C113": 1.09}, "bonded_neighbours_Å": {"H109": "C113 1.09", "C113": "H116 1.09, H114 1.09, H109 1.09, H115 1.09"}, "bader_charges_e": {"H109": 0.01, "C113": 0.01}, "homo_lumo_gap_eV": {"r²SCAN+rVV10": 9.67, "HSE06-D3(BJ)": 10.15}}]}, "structures": {"about": "Positions in Å of the reacting groups and the atoms that hold them, with the vacuum along +z. The slab is periodic in its plane, so two bonded atoms may be printed a cell apart. The minima and saddles are r²SCAN+rVV10's.", "the path's start": "Si82 3.41 2.63 12.69; O98 3.39 -1.20 13.73; O106 3.35 1.84 14.17; H109 3.94 2.23 14.83; Al112 3.10 -0.03 14.98; C113 4.56 0.22 16.26; H114 4.32 0.98 17.02; H115 5.52 0.48 15.82; H116 4.74 -0.71 16.83; C117 1.27 -0.07 15.69", "the saddle": "Si82 3.40 2.65 12.72; O98 3.29 -1.20 13.74; O106 3.24 1.83 14.13; H109 4.07 1.55 14.88; Al112 2.98 0.09 14.85; C113 4.65 0.60 15.93; H114 4.33 0.79 16.96; H115 5.49 1.28 15.74; H116 5.13 -0.38 15.88; C117 1.33 -0.08 15.87", "the path's end": "Si82 3.39 2.62 12.76; O98 3.24 -1.18 13.73; O106 3.20 1.77 14.10; H109 4.67 0.88 15.73; Al112 2.80 0.19 14.65; C113 4.80 -0.01 16.37; H114 4.30 0.14 17.32; H115 5.88 -0.12 16.50; H116 4.46 -0.93 15.89; C117 1.42 -0.03 15.99"}, "run_times": ["search for the lowest product with the learned potential PET-MAD and D3(BJ), 2 runs (120 to 125 atoms): 446 to 918 s each on 16 vCPUs (AMD EPYC).", "first guesses at the step's saddles with the learned potential PET-MAD and D3(BJ), 2 runs (120 to 125 atoms): 428 to 530 s each on 16 vCPUs (AMD EPYC, Intel Xeon).", "relaxations with a learned potential, and not DFT, 2 runs (115 to 120 atoms): 8 to 61 s each on one shared H100.", "checks of the proposed structures with the learned potential PET-MAD and D3(BJ), 3 runs (120 to 125 atoms): 42 to 105 s each on 8 vCPUs (AMD EPYC, Intel Xeon).", "search for the step's paths with the learned potential PET-MAD and D3(BJ) (120 atoms): 3,439 s on 16 vCPUs (AMD EPYC).", "searches for saddles and their ends with a learned potential, and not DFT, 3 runs (120 atoms): 25 to 265 s each on one shared H100.", "single points of a molecule or a capped cluster in HSE06-D3(BJ), ωB97M-V, r²SCAN+rVV10, in a triple-zeta basis, in PySCF, 5 runs (5 to 23 atoms): 11 to 255 s each on 8 vCPUs (AMD EPYC, Intel Xeon).", "CCSD(T) of a molecule or a capped cluster in a triple-zeta basis, with MP2 in a quadruple-zeta one, in PySCF, 4 runs (18 to 23 atoms): 307 to 780 s each on 16 vCPUs (AMD EPYC).", "CCSD(T) of a molecule or a capped cluster in a triple-zeta basis, with MP2 in a quadruple-zeta one, in PySCF (5 atoms): 7 s on 8 vCPUs (AMD EPYC)."]}